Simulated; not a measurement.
{"formula": "CrAsSe3", "space_group": "Pnma", "property": "refractive index and optical absorption", "method": {"name": "r²SCAN+rVV10 by independent particles, moved to HSE06's gap, without excitons, local fields, phonons or spin–orbit coupling", "program": "dft", "known_error": "We have no test on magnets, and in our tests on 54 other crystals with direct gaps over 1.2 eV, it missed the refractive index measured below the gap by 3% on average."}, "notes": ["In a magnet one shift for all transitions is crude, and those within an ion's own shell, which colour many such crystals, are missing. Local fields would lower the index and the absorption most for light polarised perpendicular to its chains.", "HSE06 can open a false gap in a magnetic chalcogenide, pnictide or intermetallic compound of V, Cr, Fe, Co or Ni that is really a metal, or make a real gap far too wide: in one of our tests three times the measured one.", "The onsets share the error of HSE06's gap. In our tests on 44 magnetic insulators of 3d metals, HSE06 missed the measured gap, mostly an edge of absorption, by 0.7 eV on average, and was usually too wide.", "The remaining notes are on the crystal's structure and ground state.", "Without a U, the gap in r²SCAN+rVV10 of a compound with moments on an open d shell can be several times too narrow.", "r²SCAN+rVV10 can choose the wrong magnetic order, or give one to a crystal that really has none."], "values": {"refractive_index_at_long_wavelengths": 3.5, "electronic_permittivity": 12.3, "refractive_index_at_589_nm": 4.21, "refractive_index_at_589_nm_by_polarisation": {"along a": 3.96, "along b": 4.53, "along c": 4.19}, "birefringence_at_long_wavelengths": 0.202, "birefringence_at_589_nm": 0.568, "abbe_number": null, "onset_of_direct_absorption_at_1_per_μm_eV": 1.4, "onset_above_band_gap_eV": 0.33, "onset_of_direct_absorption_at_10_per_μm_eV": 1.8, "direct_absorption_at_589_nm_per_μm": 25, "efficiency_of_an_ideal_solar_cell_0.5_μm_thick_by_direct_absorption_percent": 23.4}, "structure": {"cell": {"a": 9.336, "b": 3.676, "c": 13.117}, "sites": [["Cr", "4c", 0.1547, 0.25, 0.0419], ["As", "4c", 0.0491, 0.25, 0.6464], ["Se", "4c", -0.0019, 0.25, 0.8883], ["Se", "4c", 0.1705, 0.25, 0.4797], ["Se", "4c", 0.293, 0.25, 0.2089]], "relaxed_in": "r²SCAN+rVV10", "starting_structure": "a calculated one from the Alexandria database"}, "ground_state": {"method": "r²SCAN+rVV10", "program": "dft", "energy_above_hull_meV_per_atom": 0, "magnetic_order": "ferromagnetic"}, "notes_on_the_results": {"notes": ["Every transition is moved up by 0.49 eV, which makes the least direct gap 1.07 eV, as in HSE06. That is also its band gap.", "The transition across r²SCAN+rVV10's least direct gap, at Γ, is forbidden or nearly so: its Kane energy 2|p|²/m is under 0.01 eV. The first transition at that point whose mean Kane energy is 1 eV or more lies 0.61 eV higher.", "Direct absorption that is under 1 per μm, but can still matter in a thick piece, begins at the least direct gap of 1.07 eV.", "Some polarisation reaches 1 per μm at 1.38 eV, and at 1.50 eV all of them do, a spread of 0.12 eV. By axis, it is first reached at 1.38 eV along a, 1.40 eV along b and 1.50 eV along c.", "Up to 8 eV, the mean ε₂, smoothed by 0.1 eV, has a peak of 14 at 3.4 eV.", "Light of 589 nm lies above the direct gap, so the index there is the real part of a complex one, which we haven't tested and which can change fast with the wavelength. The mean index doesn't rise from 656 nm to 486, where it is 4.63 and 3.88, so it has no Abbe number.", "Sunlight (AM1.5G) offers 44.8 mA/cm² above the band gap of 1.07 eV, of which a film 500 nm thick on a mirror, with no reflection at its front, absorbs 32.9. With only the radiative loss of a perfect absorber with that gap, a film's efficiency would be 23.4%."]}, "run_times": {"this_property": ["HSE06 single point with band energies, 2 runs (20 atoms, 24 k-points, bands at 5 k-points, spin-polarised): 70 to 95 s each on 32 vCPUs (AMD EPYC).", "PBEsol+U single point, 6 runs (20 atoms, 6 k-points, spin-polarised): 11 to 14 s each on 4 vCPUs (AMD EPYC), summing to 74 s.", "PBEsol+U search for the lowest filling of the orbitals (20 atoms, 6 k-points, spin-polarised, light settings): 33 s on 4 vCPUs (AMD EPYC).", "r²SCAN+rVV10 single point with independent-particle optics (20 atoms, 80 k-points, 20-point k-mesh for the optics, 264 bands, k·p interpolation between the k-points, spin-polarised): 70 s on 16 vCPUs (AMD EPYC).", "r²SCAN+rVV10 single point with independent-particle optics (20 atoms, 80 k-points, 1 k-point for the optics, 49 empty bands, spin-polarised): 75 s on 16 vCPUs (Intel Xeon).", "Together these used 2.2 vCPU-hours."]}}